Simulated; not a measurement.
{"formula": "BaCl4", "space_group": "P-1", "property": "effective masses", "method": {"name": "r²SCAN+rVV10 without spin–orbit coupling or phonons, as the bare bands' conductivity masses, averaged over each edge's carriers at 300 K", "program": "The DFT code and BoltzTraP2 26.3.1"}, "notes": ["A carrier's mass is the harmonic mean over directions.", "The distance to the next band is the least at one k-point, among the states within 0.1 eV of the edge.", "Coordinates of k are in the reciprocal axes of the conventional cell.", "The remaining notes are on the crystal's structure and ground state.", "The gap of a halide in r²SCAN+rVV10 is typically 25 to 35% too narrow, by our tests."], "caution": "Some of these results are doubtful; see the notes after them.", "values": {"electron_mass_mₑ": 3.3, "electron_masses_by_direction_mₑ": {"at 11° from [1−1−1]": 1.2, "at 4° from [01−1]": 18, "at 20° from [111]": 46}, "electron_density_of_states_mass_mₑ": 10, "effective_density_of_conduction_states_at_300_K_per_cm3": 8e+20, "conduction_bottom_at": "near k = (0.17, 0.02, −0.29)", "distance_to_the_next_conduction_band_eV": 0.0, "hole_mass_mₑ": 2.6, "hole_masses_by_direction_mₑ": {"at 7° from b": 1.4, "at 22° from [10−1]": 2.6, "at 28° from [111]": 12}, "hole_density_of_states_mass_mₑ": 3.2, "effective_density_of_valence_states_at_300_K_per_cm3": 1.5e+20, "valence_top_at": "zone-boundary point k = (0.5, −0.5, 0.5)", "distance_to_the_next_valence_band_eV": 0.12}, "structure": {"cell": {"a": 4.993, "b": 7.545, "c": 7.916, "alpha": 110.34, "beta": 90.52, "gamma": 93.54}, "sites": [["Ba", "2i", 0.2295, 0.3955, 0.2128], ["Cl", "2i", 0.0807, 0.019, 0.7789], ["Cl", "2i", 0.2481, 0.3686, 0.5916], ["Cl", "2i", 0.2851, 0.709, 0.039], ["Cl", "2i", 0.375, 0.8603, 0.6259]], "relaxed_in": "r²SCAN+rVV10", "starting_structure": "a calculated one from the Open Quantum Materials Database"}, "ground_state": {"method": "r²SCAN+rVV10", "program": "dft", "energy_above_hull_meV_per_atom": 40, "magnetic_order": "none"}, "notes_on_the_results": {"notes": ["A check of the slopes at some points suggests that the interpolation makes the electrons about 8% too heavy."], "on_the_method": {"known_error": "We have no test on bands as narrow as its electrons', whose masses depend strongly on the functional, and whose real carriers often hop as small polarons, while in our tests the holes' masses of nine semiconductors were 13% off HSE06's."}}, "run_times": {"this_property": ["r²SCAN+rVV10 single point with band energies, 5 runs (10 atoms, 36 k-points): from 8 s (bands at 101 k-points) to 37 s (bands at 320 k-points) on 16 vCPUs, summing to 84 s.", "r²SCAN+rVV10 single point with band energies (10 atoms, 36 k-points, bands at 1 k-point): 8 s on 4 vCPUs (AMD EPYC).", "BoltzTraP2, band interpolation and Boltzmann transport (10 atoms, 8 bands, 623 irreducible k-points): 9 s on 4 vCPUs (Intel Xeon).", "Together these used 24 vCPU-minutes."]}}